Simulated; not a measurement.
{"formula": "CsRb6Au2O", "space_group": "P1", "property": "Bader charges", "method": {"name": "r²SCAN, with Bader's analysis of the density", "program": "our DFT code", "known_error": "In our tests on over 100 crystals, our DFT code's and VASP's mean charges of an element differed by 0.01 e in the median, and by about 0.3 e at most, in perchlorates, where our DFT code's match a calculation with all the electrons."}, "notes": ["Sites are numbered by element in the order of the structure's list, and are given only where an element's atoms differ by 0.05 e or more.", "A Bader charge is not an oxidation state: in a salt it's usually smaller, and in an alloy it also counts how the atoms share the space.", "Our own script averages the atoms' charges, and gives any maximum of the density on a bond between two like atoms of a non-metal or metalloid to those atoms.", "Electrons between the atoms, as in an electride, count as an atom's unless the density has a maximum there.", "The values leave out spin–orbit coupling."], "caution": "The crystal's structure or ground state is in some doubt; see the notes after the results.", "structure": {"cell": {"a": 7.935, "b": 8.578, "c": 9.404, "alpha": 67.91, "beta": 65.08, "gamma": 63}, "sites": [["Cs", "1a", 0, 0, 0], ["Rb", "1a", 0.1178, 0.5883, 0.7168], ["Rb", "1a", 0.3976, 0.4879, 0.2924], ["Rb", "1a", 0.381, 0.9127, 0.3603], ["Rb", "1a", 0.5957, 0.1765, 0.6597], ["Rb", "1a", 0.6166, 0.5939, 0.7138], ["Rb", "1a", 0.8613, 0.4803, 0.2955], ["Au", "1a", 0.096, 0.2455, 0.6004], ["Au", "1a", 0.6436, 0.7911, 0.9836], ["O", "1a", 0.4901, 0.5462, 0.512]], "relaxed_in": "r²SCAN", "starting_structure": "a calculated one from the Alexandria database"}, "values": {"mean_charges_e": {"Cs": 0.08, "Rb": 0.63, "Au": -1.1, "O": -1.49}, "charges_of_unlike_sites_e": {"Rb1": 0.64, "Rb2": 0.59, "Rb3": 0.66, "Rb4": 0.68, "Rb5": 0.63, "Rb6": 0.6}, "mean_basin_volumes_Å3": {"Cs": 93.6, "Rb": 41.3, "Au": 62.8, "O": 21.6}, "electrons_outside_the_atoms_per_formula_unit": 0.18}, "ground_state": {"method": "r²SCAN", "program": "our DFT code", "energy_above_hull_meV_per_atom": 38, "magnetic_order": "none"}, "notes_on_the_results": {"notes": ["The density has maxima away from the nuclei, whose 0.18 electrons per formula unit belong to no atom.", "The basins leave out 3% of the cell, where the density is under 0.001 electrons per bohr³ or belongs to no atom.", "The remaining notes are on the crystal's structure and ground state.", "The crystal's relaxation moved far from the starting structure."]}, "run_times": {"this_property": ["Our DFT code, r²SCAN single point with Bader charges (10 atoms, 210 k-points): 58 s on 16 vCPUs (Intel Xeon)."]}}